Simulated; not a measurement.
{"formula": "BN", "space_group": "F-43m", "property": "the electronic and static permittivities, Born charges and optical vibrations at Γ", "method": {"name": "the dielectric response, starting from the crystal as relaxed in r²SCAN+D3", "program": "our DFT code", "run_in": "r²SCAN+D3", "as_run": ["Our DFT code calculated the response to a field and the vibrations at Γ by perturbation theory in r²SCAN+D3, for the relaxed crystal."], "by_quantity": ["birefringence: r²SCAN+D3, of the electrons alone, at long wavelengths; in size", "refractive index: r²SCAN+D3, of the electrons alone, at long wavelengths"], "in_general": "Perturbation theory gives the electronic permittivity and, except in most magnets, the Born charges. Where it can't take the ground state's functional, another stands in. Harmonic vibrations give the ions' part. Against measurements, r²SCAN's electronic permittivity was typically 5% off (HSE06's 2%), at worst 31% high or 66% low, and the top frequency 3%. Across 120 crystals, r²SCAN's static permittivity was typically 4% off below 20, and 21% above. Our DFT code gives the electrons' response and force constants. A repeat uses VASP. Our own scripts take slopes where runs give only forces or Berry phases, impose symmetry and sum rules, find the modes, and apply Gonze and Lee's formulas."}, "notes": ["Our DFT code calculated the response to a field and the vibrations at Γ by perturbation theory in r²SCAN+D3, for the relaxed crystal."], "values": {"electronic_permittivity": 4.45, "static_permittivity": 6.9, "refractive_index": 2.109, "birefringence": 0, "lowest_optical_vibration_at_Γ_in_cm⁻¹": 1053, "highest_vibration_at_Γ_without_the_longitudinal_shift_in_cm⁻¹": 1053, "highest_vibration_at_Γ_with_the_longitudinal_shift_in_cm⁻¹": 1310}, "structure": {"cell": {"a": 3.601}, "sites": [["B", "4a", 0, 0, 0], ["N", "4c", 0.25, 0.25, 0.25]], "relaxed_in": "r²SCAN+D3", "starting_structure": "a measured one from the Crystallography Open Database"}, "notes_on_the_results": {"notes": ["Electronic permittivity ε∞, with the ions held: 4.45. Well below the gap and above the vibrations, the mean gives a refractive index of 2.109.", "Born charges in e, as means over directions: B +1.98, N −1.98.", "Static permittivity, with the ions free and the cell held: 6.89. The ions' part comes from the vibration at 1053 cm⁻¹, whose kinetic energy is 56% B and 44% N.", "Optical vibrations at Γ, without the longitudinal shift, in cm⁻¹: 1053* (×3). Those marked * are infrared-active. With the field that a long polar wave brings, the highest frequency in any direction is 1310 cm⁻¹."]}, "run_times": {"this_calculation": ["Our DFT code, r²SCAN+D3 DFPT Γ-point phonons, permittivity and Born charges with their ground state (2 atoms, 9×9×9 k-mesh, 10×10×10 k-mesh for the field's response in a reduced basis): 9 s on 4 vCPUs (Intel Xeon)."]}}